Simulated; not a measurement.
{"formula": "AgF", "space_group": "Fm-3m", "property": "surface energy and work function", "of": {"face": "(3 1 1)", "termination": "half a plane of Ag, with F at 0.74 Å beneath it as cut"}, "method": {"name": "r²SCAN on a slab", "program": "dft", "known_error": "In our r²SCAN tests, work functions were 0.2 eV too low on average and up to 0.7 (37 faces of 16 crystals), and five elements' mean surface energies within 21% of measurement; compounds' are untested."}, "notes": ["The surface stress is rough: in our test on one face of a metal, it went from 0.8 to 1.9 N/m with the mesh and the thickness.", "The cut leaves half of one plane on each side, and a face that ends in a whole plane can have very different values.", "The cut breaks 24.9 Ag–F (2.46 Å) bonds per nm², for the two new faces together.", "The slab is bare and stoichiometric. A learned potential (PET-OMat) chose its cut and starting positions, from which r²SCAN relaxed it, with its middle held. A reconstruction may have been missed, and no other thickness was tried.", "The remaining notes are on the crystal's structure and ground state.", "A real form can lie above another if it is made at high pressure or temperature. DFT can also misrank two forms, as r²SCAN puts rutile above anatase, and hcp Co above bcc.", "r²SCAN puts Cu's and Ag's filled d levels too high, so such a compound's gap is typically 1 to 2 eV too narrow, and can close."], "caution": "Some of these results are doubtful; see the notes after them.", "values": {"surface_energy_J_per_m2": 0.42, "work_function_eV": null, "tensile_surface_stress_averaged_over_directions_N_per_m": 0.3, "outer_atoms_move_out_from_slab_middle_A": {"Ag": -0.7}}, "structure": {"cell": {"a": 4.921}, "sites": [["Ag", "4a", 0, 0, 0], ["F", "4b", 0.5, 0.5, 0.5]], "relaxed_in": "r²SCAN", "starting_structure": "a measured one from the Crystallography Open Database", "slab": {"atoms": 44, "thickness_A": 16.3, "surface_cell": {"a": 6.03, "b": 6.96, "gamma": 73.2}}}, "ground_state": {"method": "r²SCAN", "program": "dft", "energy_above_hull_meV_per_atom": 20, "magnetic_order": "none"}, "notes_on_the_results": {"notes": ["The crystal has next to no gap, but the slab has one of 0.25 eV, and its Fermi level is taken at the middle of that. So its levels are unreliable, and aren't given as values.", "Relaxing moves F atoms by up to 1.6 Å, so the values are of a face that has rearranged, and may no longer end as it was cut.", "Another cut of this face gives 0.41 J/m².", "The remaining notes are on the crystal's structure and ground state.", "The crystal lies 20 meV per atom above another structure of this formula, one from our own calculations in space group P6_3/mmc."]}, "run_times": {"this_property": ["The learned potential PET-OMat, first guess at the structure, which DFT may not use (2 atoms): 8 s on 4 vCPUs (AMD EPYC).", "The learned potential PET-OMat, screening and relaxations of candidate slabs, 3 runs (at most 112 atoms): from 32 s (1 face) to 3.8 min (7 faces) on 16 vCPUs, summing to 5.7 min.", "r²SCAN relaxation in a fixed cell, 4 runs (cell with vacuum): from 11 s (12 atoms, 121 k-points, 5 steps) to 2.6 min (44 atoms, 36 k-points, 9 steps) on 16 vCPUs (AMD EPYC), summing to 4.3 min.", "r²SCAN single point, 3 runs: from 21 s (2 atoms, 6,912 k-points) to 54 s (4 atoms, 3,312 k-points) on 4 vCPUs (AMD EPYC), summing to 1.7 min.", "r²SCAN single point, 4 runs: from 24 s (4 atoms, 3,168 k-points) to 89 s (44 atoms, 72 k-points, cell with vacuum) on 16 vCPUs (AMD EPYC), summing to 3.5 min.", "r²SCAN single point with band energies, 4 runs (cell with vacuum): from 13 s (12 atoms, 256 k-points, bands at 28 k-points) to 93 s (44 atoms, 72 k-points, bands at 20 k-points) on 16 vCPUs (AMD EPYC), summing to 3.7 min.", "Together these used 4.7 vCPU-hours.", "These runs were for 4 cuts of its faces together."]}}